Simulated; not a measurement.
{"material": "amorphous Ge₃₄As₂₆Se₃₁Te₉", "nominal_atomic_percent": {"As": 26.0, "Ge": 34.0, "Se": 31.0, "Te": 9.0}, "how_its_cells_were_made": "A learned potential (a NEP) cooled 6 melts of about 100 atoms (starting temperature 1200 K) at 0.7 K/ps, under 0.3 GPa, and another, PET-MAD, annealed them. VASP, in r²SCAN+rVV10 without spin, then relaxed each glass's atoms and volume at 0 K. The melts were cooled under a load, which was chosen to bring six trial glasses near their measured densities. So fast a quench leaves more disorder than a real glass has, and the composition may really crystallise or unmix.", "cell": "Number 3 of 6. One cell's values scatter about the glass's.", "atoms_in_the_cell": {"As": 26, "Ge": 34, "Se": 31, "Te": 9}, "structure": {"method": "A learned potential's quench, last relaxed in r²SCAN+rVV10 by our DFT code.", "cubic_cell_side_angstrom": 14.027, "positions_angstrom": {"As": [[11.8, 5.22, 5.59], [7.76, 1.61, 0.51], [5.3, 7.51, 12.24], [1.49, 0.73, 10.83], [5.81, 9.48, 13.67], [2.98, 6.52, 8.41], [2.6, 2.58, 12.14], [9.58, 11.1, 5.39], [0.38, 1.73, 3.72], [8.68, 7.25, 1.56], [11.08, 0.89, 4.33], [8.31, 9.14, 13.78], [4.54, 2.24, 13.73], [8.6, 9.43, 3.88], [7.35, 13.91, 3.77], [5.11, 3.86, 6.04], [3.4, 6.22, 13.2], [1.05, 2.63, 14.01], [1.27, 0.17, 0.27], [9.48, 5.8, 13.74], [7.36, 2.18, 2.86], [0.27, 3.8, 9.46], [13.02, 2.29, 12.7], [0.7, 6.22, 9.18], [13.55, 0.17, 2.01], [13.76, 13.97, 12.35]], "Ge": [[9.06, 12.07, 8.76], [1.23, 10.7, 11.26], [4.2, 4.46, 0.74], [11.86, 3.9, 8.95], [4.44, 9.79, 9.42], [2.8, 2.26, 3.3], [5.62, 10.73, 11.48], [9.91, 0.42, 0.9], [1.22, 7.29, 14.01], [12.0, 10.72, 4.94], [9.64, 13.28, 3.14], [2.76, 12.67, 10.89], [9.31, 10.94, 1.89], [9.89, 1.8, 6.27], [7.83, 4.02, 13.99], [7.38, 1.69, 8.94], [1.64, 5.16, 11.4], [6.41, 10.52, 3.96], [0.8, 13.85, 5.26], [6.68, 9.73, 7.68], [0.55, 9.86, 2.73], [11.24, 9.65, 11.13], [2.27, 10.4, 4.45], [11.98, 1.7, 0.82], [4.12, 3.21, 8.21], [10.78, 7.49, 4.89], [0.49, 9.61, 13.31], [3.99, 7.67, 5.42], [7.79, 13.36, 12.24], [1.65, 2.88, 7.62], [7.77, 7.09, 12.52], [9.8, 2.68, 3.24], [8.56, 4.83, 10.4], [3.19, 5.44, 6.14]], "Se": [[6.84, 3.91, 11.81], [13.04, 12.52, 6.19], [8.37, 7.19, 10.19], [7.81, 0.77, 6.74], [2.66, 8.85, 10.92], [5.04, 1.25, 9.23], [13.77, 5.76, 12.98], [8.91, 0.82, 10.52], [1.16, 0.55, 7.5], [12.47, 10.97, 2.63], [11.27, 5.9, 7.84], [4.35, 5.03, 9.73], [4.57, 12.74, 12.4], [2.87, 4.57, 2.74], [5.89, 11.47, 6.03], [4.13, 1.79, 5.26], [6.33, 5.17, 1.47], [2.49, 9.2, 6.51], [12.88, 8.65, 5.63], [12.15, 9.65, 13.41], [8.01, 11.14, 10.97], [11.34, 3.81, 1.79], [1.16, 4.28, 5.69], [2.79, 12.71, 4.45], [4.07, 0.98, 1.69], [11.58, 1.77, 7.92], [3.49, 11.93, 8.76], [10.76, 4.14, 11.08], [10.04, 12.86, 13.19], [7.8, 3.96, 8.35], [1.68, 10.9, 0.92]], "Te": [[9.61, 9.61, 7.65], [11.52, 12.3, 10.1], [9.36, 4.27, 5.3], [4.26, 9.02, 3.11], [6.35, 7.36, 6.42], [13.35, 10.26, 9.41], [6.62, 12.22, 1.83], [0.76, 7.29, 2.59], [11.2, 7.36, 2.23]]}}, "density": {"method": "The volume that VASP's r²SCAN+rVV10 gave after the learned potential's quench.", "known_error": "It was about 4% under the measured density in 32 chalcogenide glasses and films.", "g_per_cm3": 4.82}, "thermal_conductivity": {"method": "Calculated by the harmonic theory of Allen and Feldman, in r²SCAN+rVV10 without spin, by our plane-wave PAW DFT code. That relaxed the cell's atoms again at its volume, to 0.003 eV/Å, and found its force constants by perturbation theory, at 300 eV and Γ. They were interpolated to 4×4×4 wavevectors, with the long-ranged forces of the Born charges. A mode's diffusivity sums its couplings to the others by the heat flux, and we gave that sum's delta function a Gaussian's standard deviation of 0.43 meV, which is four spacings of the lower half of the modes. The modes have Bose–Einstein statistics, and the structure is frozen at every temperature. Anharmonicity, the long free paths of sound waves, any electrons' heat and a film's interfaces are left out.", "known_error": "It usually reads low, and it failed its check on changes. For about 35 chalcogenide glasses and films at room temperature, it gave a median of about 0.75 of the measured value, and 0.6 to 1.15 for eight in ten. Most bulk selenides read about 0.7, as did Ge₂Sb₂Te₅, the best-measured film, while one laboratory's films and two Te-rich glasses mostly read high. It followed the changes among bulk Ge–Ga–Se glasses, but among like tellurides it did worse than assuming none. Other temperatures are unchecked, and many such glasses soften or crystallise below 600 K.", "at_300_k_w_per_m_k": 0.179, "along_x_y_and_z_at_300_k_w_per_m_k": [0.177, 0.187, 0.172], "by_temperature_w_per_m_k": {"100 K": 0.159, "150 K": 0.17, "200 K": 0.175, "250 K": 0.177, "300 K": 0.179, "400 K": 0.18, "500 K": 0.181, "600 K": 0.181}}, "dielectric_response": {"method": "Perturbation theory in r²SCAN+rVV10 by our DFT code, on one shifted k-point, with the ions' part from the harmonic modes at Γ. One soft mode can dominate that part in a cell.", "known_error": "These weren't checked against measurements, and defect levels in a quenched cell's gap can inflate them. In 99 chalcogenide cells the electronic constant was a median 6% above that of a method in VASP, and the static one 9%. In this cell, the program warned that the k-points may be too few for this response.", "electronic_dielectric_constant": 12.7, "static_dielectric_constant": 18.0, "mean_born_charges_e": {"As": -0.14, "Ge": 2.02, "Se": -1.8, "Te": -1.0}}, "run_times": ["r²SCAN+rVV10 relaxation, perturbation theory with a field and Allen–Feldman sums in our DFT code (100 atoms): 931 s on 16 vCPUs (AMD EPYC)."]}